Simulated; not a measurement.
{"formula": "Sr2Mn(BO3)2", "space_group": "R-3m", "property": "phonon spectrum", "method": {"name": "harmonic phonons by finite displacements in r²SCAN+U", "program": "Our DFT code for the forces and phonopy 4.13 for the interpolation, with our own scripts for the force constants and sums", "known_error": "In our tests of r²SCAN, 11 of 136 crystals with a measured structure had an imaginary mode, and in 7 crystals whose lowest mode was at 20i to 73i cm⁻¹, VASP's lay within 9 cm⁻¹ of it."}, "notes": ["The force constants are from frozen waves at 6 distinct wavevectors, on a superlattice that is at least 10 Å across.", "Its magnetic state has less symmetry than its space group, as has any distortion that comes with it, which can split modes, and where it makes two kinds of one named point, the softer is listed.", "The LO–TO splitting is from Born charges and ε∞ found by perturbation theory in our DFT code with PBEsol+U, on the crystal as relaxed in PBEsol+U, with a U of 3.9 eV on Mn, so the longitudinal modes and the highest frequency are less sure than the rest.", "The optical frequencies at Γ are without the shift of the longitudinal modes.", "The zone's boundary is listed only where a wave doubles the cell.", "The dispersion's lines are in the reciprocal axes of the conventional cell, and run from Γ up to the wave that doubles the primitive cell. A point with * is interpolated, which is least sure for the lowest branches, and can make a real mode imaginary. At ζ = 0 the longitudinal modes have their shift for that direction. A mode with * that lies below the lowest calculated one may be the interpolation's own error. The moments make some equivalent directions unlike. Each line is only one of those, and its indices don't say which.", "A negative frequency is an imaginary one.", "Wavevectors q are in the reciprocal axes of the conventional cell.", "The remaining notes are on the crystal's structure and ground state.", "In our tests on oxides of divalent Mn or Ni, the gap in r²SCAN with a U was mostly too narrow, by up to 1.8 eV.", "r²SCAN+U can choose the wrong magnetic order, or give one to a crystal that really has none."], "caution": "Some of these results are doubtful; see the notes after them.", "structure": {"cell": {"a": 5.233, "c": 16.547}, "sites": [["Sr", "6c", 0, 0, 0.2174], ["Mn", "3a", 0, 0, 0], ["B", "6c", 0, 0, 0.4179], ["O", "18h", 0.1521, 0.8479, 0.5816]], "relaxed_in": "r²SCAN+U (U = 1.7 eV on Mn)", "starting_structure": "a calculated one from the Open Quantum Materials Database"}, "values": {"has_imaginary_modes": true, "most_imaginary_frequency_cm-1": -27, "most_imaginary_at": "Γ", "highest_frequency_cm-1": 1363, "optical_frequencies_at_gamma_cm-1": [-27, -25, 110, 123, 138, 154, 154, 164, 164, 181, 204, 205, 251, 251, 269, 293, 293, 338, 581, 581, 591, 591, 722, 778, 949, 958, 1226, 1226, 1253, 1253], "highest_longitudinal_frequency_at_gamma_cm-1": 1361, "frequencies_at_zone_boundary_cm-1": {"q = (0, 0, 3/2)": [49, 50, 81, 81, 113, 114, 153, 158, 164, 164, 167, 167, 178, 179, 182, 277, 277, 279, 279, 305, 373, 578, 578, 593, 593, 751, 780, 954, 957, 1234, 1234, 1243, 1243], "q = (1/2, 0, 1/2)": [55, 74, 91, 122, 133, 135, 140, 156, 158, 167, 170, 207, 215, 223, 246, 264, 292, 297, 297, 337, 355, 578, 581, 606, 615, 726, 776, 930, 942, 1232, 1233, 1248, 1363], "q = (0, 1/2, 1)": [76, 81, 90, 109, 110, 141, 147, 163, 174, 191, 207, 217, 227, 228, 231, 248, 260, 284, 313, 324, 366, 568, 591, 605, 612, 732, 775, 933, 937, 1216, 1250, 1289, 1308]}, "dispersion_cm-1": {"(ζ, 0, 0)": {"ζ = 0": [-27, -25, 0, 0, 0, 110, 123, 138, 154, 164, 164, 166, 181, 205, 245, 251, 251, 269, 293, 338, 389, 581, 581, 591, 592, 724, 778, 949, 958, 1226, 1226, 1253, 1359], "ζ = 3/4*": [66, 69, 92, 105, 128, 136, 146, 150, 160, 172, 175, 185, 186, 215, 230, 239, 267, 291, 298, 337, 361, 579, 587, 587, 606, 735, 775, 941, 946, 1233, 1237, 1245, 1309], "ζ = 3/2": [76, 81, 90, 109, 110, 141, 147, 163, 174, 191, 207, 217, 227, 228, 231, 248, 260, 284, 313, 324, 366, 568, 591, 605, 612, 732, 775, 933, 937, 1216, 1250, 1289, 1308]}, "(ζ, ζ, 0)": {"ζ = 0": [-27, -25, 0, 0, 0, 110, 123, 138, 154, 164, 164, 166, 181, 204, 251, 251, 252, 269, 293, 338, 380, 581, 581, 591, 593, 728, 778, 949, 958, 1226, 1226, 1253, 1354], "ζ = 1/24*": [-28, -21, 19, 42, 45, 109, 125, 137, 155, 164, 164, 167, 184, 205, 249, 250, 254, 272, 294, 337, 378, 582, 582, 591, 594, 728, 778, 948, 957, 1226, 1228, 1252, 1355], "ζ = 1/3*": [70, 83, 95, 111, 134, 147, 155, 161, 185, 188, 200, 206, 219, 238, 242, 250, 268, 304, 311, 312, 350, 587, 593, 599, 604, 728, 775, 929, 937, 1237, 1246, 1266, 1328], "ζ = 1/2": [76, 81, 90, 109, 110, 141, 147, 163, 174, 191, 207, 217, 227, 228, 231, 248, 260, 284, 313, 324, 366, 568, 591, 605, 612, 732, 775, 933, 937, 1216, 1250, 1289, 1308]}, "(0, 0, ζ)": {"ζ = 0": [-27, -25, 0, 0, 0, 110, 123, 154, 154, 164, 164, 181, 198, 204, 214, 251, 251, 293, 293, 338, 343, 581, 581, 591, 591, 765, 778, 949, 958, 1226, 1226, 1253, 1259], "ζ = 1/8*": [-27, -26, 12, 14, 15, 110, 123, 154, 154, 164, 164, 181, 198, 204, 214, 251, 251, 293, 293, 336, 345, 581, 581, 591, 591, 764, 778, 949, 958, 1226, 1227, 1252, 1259], "ζ = 3/4*": [20, 21, 63, 64, 74, 111, 133, 153, 154, 166, 166, 174, 193, 194, 201, 261, 261, 290, 290, 317, 363, 579, 579, 592, 592, 757, 780, 951, 958, 1229, 1229, 1249, 1252], "ζ = 3/2": [49, 50, 81, 81, 113, 114, 153, 158, 164, 164, 167, 167, 178, 179, 182, 277, 277, 279, 279, 305, 373, 578, 578, 593, 593, 751, 780, 954, 957, 1234, 1234, 1243, 1243]}}, "density_of_states": {"bin_width_cm-1": 100, "percent_of_modes": [10, 26, 19, 9, 0, 9, 3, 6, 0, 6, 0, 0, 10, 3], "percent_imaginary": 0.1}, "mean_frequency_cm-1": null, "zero_point_energy_meV_per_atom": null, "vibrational_entropy_J_per_K_mol_atoms": null, "isochoric_heat_capacity_J_per_K_mol_atoms": null}, "ground_state": {"method": "r²SCAN+U", "program": "our DFT code", "energy_above_hull_meV_per_atom": 24, "magnetic_order": "antiferromagnetic"}, "notes_on_the_results": {"notes": ["There are imaginary modes at 1 of the 6 wavevectors that were calculated. The lowest calculated mode is 27i cm⁻¹ at Γ. It has 79% of its kinetic energy on O and 14% on Sr. O moves furthest. So the crystal would distort at 0 K, unless zero-point motion prevents it. Heat can make such a structure stable, which harmonic phonons can't show.", "The sums over the modes don't count as values, since they need every mode to be real. With every imaginary mode taken as a real one of the same size, the sums over the zone give a mean frequency of 451 cm⁻¹, a zero-point energy of 83.9 meV per atom, and at 298 K an entropy of 20.4 and a heat capacity of 17.4 J/(K·mol of atoms). The lowest gap in the spectrum runs from 393 to 568 cm⁻¹.", "The forces are those of its calculated antiferromagnetic order at 0 K.", "The remaining notes are on the crystal's structure and ground state.", "The crystal lies 24 meV per atom above another structure of this formula, one from OQMD in space group C2/m."]}, "run_times": {"this_property": ["Our DFT code, r²SCAN+U single point, 92 runs (spin-polarised): from 12 s (22 atoms, 64 k-points) to 76 s (44 atoms, 32 k-points) on 16 vCPUs, summing to 55 min.", "Our DFT code, PBEsol+U single point (22 atoms, 36 k-points, spin-polarised): 17 s on 4 vCPUs (Intel Xeon).", "Our DFT code, PBEsol+U single point (22 atoms, 150 k-points, spin-polarised): 8 s on 16 vCPUs (AMD EPYC).", "Our DFT code, PBEsol+U relaxation (22 atoms, 36 k-points, spin-polarised, 13 steps): 16 s on 16 vCPUs (AMD EPYC).", "Our DFT code, PBEsol+U single point with band energies, 2 runs (22 atoms, 150 k-points, spin-polarised): 12 s (bands at 5 k-points) and 24 s (bands at 99 k-points) on 16 vCPUs (AMD EPYC).", "Our DFT code, PBEsol+U DFPT permittivity and Born charges with their ground state (22 atoms, 36 k-points, further k-points of its own for the field's response, spin-polarised): 32 s on 16 vCPUs (AMD EPYC).", "phonopy, phonon spectrum and thermal properties from given force constants (11 atoms): 6 s on 4 vCPUs (AMD EPYC).", "phonopy, phonon density of states from given force constants (11 atoms): 11 s on 4 vCPUs (Intel Xeon).", "phonopy, phonon dispersion from given force constants (11 atoms): 1 s on 4 vCPUs (AMD EPYC).", "Together these used 15 vCPU-hours."]}}